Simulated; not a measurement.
{"formula": "KCuThS3", "space_group": "Cmcm", "property": "infrared spectrum", "method": {"name": "r²SCAN, from the harmonic vibrations at Γ and the Born charges", "program": "dft", "known_error": "In our tests of r²SCAN on 200 measured infrared and Raman lines of 41 crystals, half of the frequencies were within 1.6% and nine in ten within 7%, soft ones worst, but no intensity was compared with a measurement."}, "notes": ["By symmetry, the optical modes are 5Ag + 4B1g + B2g + 5B3g, seen in Raman spectra alone; 6B1u + 6B2u + 4B3u, seen in infrared spectra alone; and 2Au, seen in neither.", "Only a few kinds of bond are examined in naming a mode's motion, so it may also stretch others.", "The lines are at their harmonic, transverse frequencies. Stability away from Γ wasn't calculated. Intensities are areas, averaged over directions and for a mole of the formula as it's written. A relative one has the largest as 100, and is null where symmetry forbids the line. Brackets give the direction of the field that is absorbed. Only the main shares of the kinetic energy are given.", "The values leave out spin–orbit coupling.", "The remaining notes are on the crystal's structure and ground state.", "r²SCAN puts Cu's and Ag's filled d levels too high, so such a compound's gap is typically 0.6 to 1.1 eV too narrow, and can close."], "caution": "Some of these results are doubtful; see the notes after them.", "structure": {"cell": {"a": 4.085, "b": 13.931, "c": 10.594}, "sites": [["K", "4c", 0, 0.256, 0.25], ["Cu", "4c", 0, 0.5314, 0.25], ["Th", "4a", 0, 0, 0], ["S", "4c", 0, 0.936, 0.25], ["S", "8f", 0, 0.3747, 0.5701]], "relaxed_in": "r²SCAN", "starting_structure": "a measured one from the Crystallography Open Database"}, "values": {"infrared_active_lines": 16, "strongest_line_cm-1": 180, "its_intensity_km_per_mol": 423, "total_intensity_km_per_mol": 1922, "highest_polar_longitudinal_frequency_cm-1": 329, "lines": [{"frequency_cm-1": 49, "symmetry": "B1u (∥ c)", "relative_intensity": 0, "raman_active": false, "kinetic_energy": "Th 68%, K 17%, S 15%"}, {"frequency_cm-1": 57, "symmetry": "Au", "relative_intensity": null, "raman_active": false, "kinetic_energy": "Th 86%"}, {"frequency_cm-1": 71, "symmetry": "Ag", "relative_intensity": null, "raman_active": true, "kinetic_energy": "Cu 66%, S 23%"}, {"frequency_cm-1": 71, "symmetry": "B1g", "relative_intensity": null, "raman_active": true, "kinetic_energy": "Cu 85%"}, {"frequency_cm-1": 78, "symmetry": "B3u (∥ a)", "relative_intensity": 0, "raman_active": false, "kinetic_energy": "Cu 79%, Th 18%"}, {"frequency_cm-1": 78, "symmetry": "B3g", "relative_intensity": null, "raman_active": true, "kinetic_energy": "K 91%"}, {"frequency_cm-1": 79, "symmetry": "B1u (∥ c)", "relative_intensity": 9, "raman_active": false, "kinetic_energy": "K 74%, Th 18%"}, {"frequency_cm-1": 88, "symmetry": "B2u (∥ b)", "relative_intensity": 1, "raman_active": false, "kinetic_energy": "Cu 59%, Th 25%, S 15%"}, {"frequency_cm-1": 93, "symmetry": "B1g", "relative_intensity": null, "raman_active": true, "kinetic_energy": "K 86%"}, {"frequency_cm-1": 96, "symmetry": "B3u (∥ a)", "relative_intensity": 0, "raman_active": false, "kinetic_energy": "K 87%"}, {"frequency_cm-1": 113, "symmetry": "B1u (∥ c)", "relative_intensity": 24, "raman_active": false, "kinetic_energy": "Cu 47%, Th 32%, S 20%"}, {"frequency_cm-1": 115, "symmetry": "B3g", "relative_intensity": null, "raman_active": true, "kinetic_energy": "Cu 70%, S 22%"}, {"frequency_cm-1": 121, "symmetry": "Ag", "relative_intensity": null, "raman_active": true, "kinetic_energy": "K 89%"}, {"frequency_cm-1": 122, "symmetry": "B2u (∥ b)", "relative_intensity": 0, "raman_active": false, "kinetic_energy": "Th 80%"}, {"frequency_cm-1": 125, "symmetry": "B2u (∥ b)", "relative_intensity": 18, "raman_active": false, "kinetic_energy": "K 87%"}, {"frequency_cm-1": 178, "symmetry": "B1g", "relative_intensity": null, "raman_active": true, "kinetic_energy": "S 93%", "motion": "stretches Cu–S"}, {"frequency_cm-1": 180, "symmetry": "B3u (∥ a)", "relative_intensity": 100, "raman_active": false, "kinetic_energy": "S 83%", "motion": "stretches Cu–S"}, {"frequency_cm-1": 204, "symmetry": "Au", "relative_intensity": null, "raman_active": false, "kinetic_energy": "S 86%"}, {"frequency_cm-1": 210, "symmetry": "Ag", "relative_intensity": null, "raman_active": true, "kinetic_energy": "S 78%, Cu 21%", "motion": "stretches Cu–S"}, {"frequency_cm-1": 214, "symmetry": "B3u (∥ a)", "relative_intensity": 93, "raman_active": false, "kinetic_energy": "S 92%"}, {"frequency_cm-1": 218, "symmetry": "B1u (∥ c)", "relative_intensity": 84, "raman_active": false, "kinetic_energy": "S 68%, Cu 20%"}, {"frequency_cm-1": 227, "symmetry": "B2g", "relative_intensity": null, "raman_active": true, "kinetic_energy": "S 100%"}, {"frequency_cm-1": 228, "symmetry": "B3g", "relative_intensity": null, "raman_active": true, "kinetic_energy": "S 85%"}, {"frequency_cm-1": 230, "symmetry": "B2u (∥ b)", "relative_intensity": 10, "raman_active": false, "kinetic_energy": "S 81%", "motion": "stretches Cu–S"}, {"frequency_cm-1": 233, "symmetry": "B1g", "relative_intensity": null, "raman_active": true, "kinetic_energy": "S 100%"}, {"frequency_cm-1": 249, "symmetry": "Ag", "relative_intensity": null, "raman_active": true, "kinetic_energy": "S 98%"}, {"frequency_cm-1": 254, "symmetry": "B1u (∥ c)", "relative_intensity": 22, "raman_active": false, "kinetic_energy": "S 78%"}, {"frequency_cm-1": 256, "symmetry": "B2u (∥ b)", "relative_intensity": 0, "raman_active": false, "kinetic_energy": "S 88%", "motion": "stretches Cu–S"}, {"frequency_cm-1": 268, "symmetry": "B2u (∥ b)", "relative_intensity": 34, "raman_active": false, "kinetic_energy": "S 81%, Th 16%"}, {"frequency_cm-1": 274, "symmetry": "B3g", "relative_intensity": null, "raman_active": true, "kinetic_energy": "S 88%", "motion": "stretches Cu–S"}, {"frequency_cm-1": 280, "symmetry": "B1u (∥ c)", "relative_intensity": 58, "raman_active": false, "kinetic_energy": "S 91%"}, {"frequency_cm-1": 285, "symmetry": "Ag", "relative_intensity": null, "raman_active": true, "kinetic_energy": "S 98%"}, {"frequency_cm-1": 334, "symmetry": "B3g", "relative_intensity": null, "raman_active": true, "kinetic_energy": "S 100%"}]}, "ground_state": {"method": "r²SCAN", "program": "dft", "energy_above_hull_meV_per_atom": 0, "magnetic_order": "none"}, "notes_on_the_results": {"notes": ["The second strongest line, at 214 cm⁻¹, is 93% as strong as the strongest, so a small error could make them change places.", "The Born charges, as means over directions and each element's atoms, are 1.32 for K, 0.26 for Cu, 4.76 for Th and −2.11 for S. A line's dipole needn't follow from the mean Born charges, since their principal values run from 1.12 to 1.69 for K, from 2.09 to 6.17 for Th and from −3.87 to −1.01 for S."]}, "run_times": {"this_property": ["r²SCAN DFPT Γ-point phonons, permittivity and Born charges with their ground state (12 atoms, 81 k-points, further k-points of its own for the field's response): 61 s on 16 vCPUs (AMD EPYC)."]}}